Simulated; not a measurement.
{"formula": "BaSbO3", "space_group": "R-3", "property": "elastic stiffness", "method": {"name": "r²SCAN, from the stresses under small strains with the atoms relaxed, at 0 K", "program": "dft", "known_error": "In our tests of r²SCAN on semiconductors and insulators without moments, the bulk modulus was typically 6% from the measured one (167 crystals), and the shear modulus 4%, mostly too high (57)."}, "notes": ["The values leave out spin–orbit coupling."], "caution": "Some of these results are doubtful; see the notes after them.", "structure": {"cell": {"a": 6.007, "c": 14.652}, "sites": [["Ba", "6c", 0, 0, 0.2502], ["Sb", "3a", 0, 0, 0], ["Sb", "3b", 0, 0, 0.5], ["O", "18f", 0.0192, 0.4816, 0.2457]], "relaxed_in": "r²SCAN", "starting_structure": "a calculated one from the Open Quantum Materials Database"}, "values": {"bulk_modulus_GPa": null, "shear_modulus_GPa": null, "young_modulus_GPa": null, "poisson_ratio": null, "elastically_stable": null, "elastic_constants_GPa": null, "density_g_per_cm3": 6.68}, "ground_state": {"method": "r²SCAN", "program": "dft", "energy_above_hull_meV_per_atom": 69, "magnetic_order": "none"}, "notes_on_the_results": {"notes": ["A strain of about 1% moves atoms by up to 0.25 Å, too far for the stresses to be taken as linear in it, so there are no reliable elastic constants. The crystal is very soft along that motion, or unstable. Atoms of the site O move furthest, one of them roughly along a, under the strain ε₃ = +1%, ε₄ = +1.5% (x along a and y in the plane of a and b).", "A linear fit to the stresses all the same gives, in GPa, C₁₁ = 194, C₁₂ = 115, C₁₃ = 106, C₃₃ = 195, C₄₄ = 54.7, C₁₄ = 2.7, C₁₅ = 2.2 (atoms relaxed under strains of about 1%, x along a and y in the plane of a and b). Hill's mean of those gives a bulk modulus of 137 GPa and a shear modulus of 46.4 GPa. These numbers may be far off, and don't count as results.", "The remaining notes are on the crystal's structure and ground state.", "At its size, the gap in r²SCAN is typically 20 to 40% too narrow, by our tests, and can be under half the real one."]}, "run_times": {"this_property": ["r²SCAN relaxation in a fixed cell for the elastic constants, 4 runs (10 atoms, 5×5×5 k-mesh): from 15 s (7 steps) to 19 s (8 steps) on 16 vCPUs (AMD EPYC), summing to 68 s."]}}